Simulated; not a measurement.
{"formula": "C18H20N4O4", "space_group": "P1", "property": "band gap under pressure", "method": {"name": "r²SCAN+rVV10, from cells of slightly less and more volume with the shape and atoms relaxed, at 0 K", "program": "dft", "known_error": "In our tests of r²SCAN on nine mostly stiff crystals without moments, the gap's dE/d ln V was on average 1.0 eV from the measured one and its dE/dP 7 meV per GPa, though a soft crystal's error per GPa can be many times that."}, "notes": ["Its molecules, chains or layers are only weakly bound to one another, so the modulus, and any slope per GPa, is rough.", "The remaining notes are on the crystal's structure and ground state.", "In a crystal of molecules, the gap in r²SCAN+rVV10 was typically 35 to 45% narrower than by G₀W₀ in our tests."], "caution": "Some of these results are doubtful; see the notes after them.", "structure": {"cell": {"a": 5.161, "b": 7.648, "c": 10.388, "alpha": 81.66, "beta": 81.84, "gamma": 89.24}, "sites": [["C", "1a", 0, 0, 0], ["C", "1a", 0.0248, 0.9344, 0.2693], ["C", "1a", 0.2009, 0.0764, 0.0506], ["C", "1a", 0.2124, 0.0448, 0.1835], ["C", "1a", 0.2349, 0.9502, 0.4686], ["C", "1a", 0.2306, 0.8266, 0.5981], ["C", "1a", 0.3129, 0.5662, 0.0753], ["C", "1a", 0.3722, 0.4313, 0.2994], ["C", "1a", 0.3934, 0.6037, 0.941], ["C", "1a", 0.4684, 0.4633, 0.1559], ["C", "1a", 0.4864, 0.3775, 0.5225], ["C", "1a", 0.4904, 0.5648, 0.557], ["C", "1a", 0.6283, 0.5363, 0.8858], ["C", "1a", 0.6745, 0.2584, 0.5926], ["C", "1a", 0.7032, 0.3946, 0.1003], ["C", "1a", 0.7809, 0.4303, 0.9654], ["C", "1a", 0.8123, 0.8901, 0.0826], ["C", "1a", 0.8248, 0.8577, 0.2148], ["H", "1a", 0.0451, 0.8398, 0.6607], ["H", "1a", 0.095, 0.5792, 0.5648], ["H", "1a", 0.1308, 0.6174, 0.1198], ["H", "1a", 0.2087, 0.0859, 0.4898], ["H", "1a", 0.2731, 0.6861, 0.8795], ["H", "1a", 0.2877, 0.325, 0.5478], ["H", "1a", 0.3456, 0.1602, -0.0149], ["H", "1a", 0.368, 0.1043, 0.2222], ["H", "1a", 0.3892, 0.8625, 0.6485], ["H", "1a", 0.4253, 0.9436, 0.4078], ["H", "1a", 0.6192, 0.2464, 0.6986], ["H", "1a", 0.6935, 0.5675, 0.7812], ["H", "1a", 0.6605, 0.831, 0.0409], ["H", "1a", 0.6712, 0.1262, 0.565], ["H", "1a", 0.6831, 0.7696, 0.279], ["H", "1a", 0.7495, 0.4086, 0.3446], ["H", "1a", 0.8253, 0.3121, 0.1608], ["H", "1a", 0.8734, 0.3104, 0.5666], ["H", "1a", 0.89, 0.8149, 0.453], ["H", "1a", 0.9629, 0.3772, 0.922], ["O", "1a", 0.1368, 0.4403, 0.3426], ["O", "1a", 0.1449, 0.1335, 0.7894], ["O", "1a", 0.7009, 0.6397, 0.5603], ["O", "1a", 0.8008, 0.9632, 0.8221], ["N", "1a", 0.0291, 0.8997, 0.3998], ["N", "1a", 0.2587, 0.6425, 0.5784], ["N", "1a", 0.5557, 0.3923, 0.3801], ["N", "1a", 0.9812, 0.0343, 0.8629]], "relaxed_in": "r²SCAN+rVV10", "starting_structure": "a measured one from the Crystallography Open Database"}, "values": {"gap_slope_with_pressure_meV_per_GPa": -59.3, "gap_slope_with_log_volume_eV": 0.91, "least_direct_gap_slope_with_log_volume_eV": 0.71, "hydrostatic_bulk_modulus_GPa": 15.4}, "ground_state": {"method": "r²SCAN+rVV10", "program": "dft", "energy_above_hull_meV_per_atom": 228, "band_gap_eV": 2.24, "magnetic_order": "none"}, "notes_on_the_results": {"notes": ["With 2% less and more volume (steps of 0.02 in ln V), and the shape and atoms relaxed, the pressure changes by +0.34 and −0.28 GPa, which is a bulk modulus of 15.4 GPa. Each 1% of volume changes a by 0.23%, b by 0.55% and c by 0.20%, and the angles too.", "The r²SCAN+rVV10 gap changes by −19 meV when squeezed and by +18 meV when stretched, so dE/d ln V is 0.91 eV and dE/dP is −59.3 meV per GPa.", "The least direct gap changes by −15 meV when squeezed and by +14 meV when stretched, so its dE/d ln V is 0.71 eV and its dE/dP is −46.1 meV per GPa.", "A slope of under 1 eV in the volume is within the method's error, so even its sign is unsure.", "The remaining notes are on the crystal's structure and ground state.", "Its volume ends 6% smaller than in the measured structure from which it began. The calculation leaves out thermal and zero-point expansion."]}, "run_times": {"this_property": ["r²SCAN+rVV10 relaxation in a fixed cell, 11 runs (46 atoms, 96 k-points): from 40 s (1 step) to 3.0 min (10 steps) on 16 vCPUs (Intel Xeon), summing to 20 min.", "r²SCAN+rVV10 single point with band energies, 3 runs (46 atoms, 24 k-points, bands at 74 k-points): 33 to 40 s each on 16 vCPUs (Intel Xeon), summing to 1.8 min.", "Together these used 5.7 vCPU-hours."]}}